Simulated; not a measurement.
{"formula": "LaThN2", "space_group": "R-3m", "property": "optical response and colour of a metal", "method": {"name": "r²SCAN", "program": "dft", "known_error": "In our tests on 21 metals, its reflectance near 633 nm missed the measured one by 4 percentage points in the median, but by 19 to 28 in copper, TiN and AuAl₂, and in an earlier test by 38 in VN."}, "notes": ["The spectrum is that of independent particles, without local fields or spin–orbit coupling. The free electrons' damping isn't calculated, but taken as 0.1 eV. The transitions between bands are smeared by 0.1 eV, and their lifetimes, which would smooth peaks and dips, are left out.", "A reflectance is a flat surface's at normal incidence, and the colour is that of its mirror reflection in daylight. They and ε are means over polarisations. The film is free-standing and has that mean ε, and the sunlight is AM1.5G. The sphere is far smaller than the wavelength, and a value for a range is a mean over photon energy. The dip is the lowest clear local minimum from 390 to 750 nm, and its place is only rough.", "r²SCAN misplaces the f levels of La, so the transitions from or to them are unreliable.", "The lowest plasmon is taken as the first energy at which ε₁ rises through zero with an ε₂ under 2, or under 5 if that zero is sharp. The strongest peak of energy loss can lie far higher."], "caution": "The crystal's structure or ground state is in some doubt; see the notes after the results.", "values": {"unscreened_plasma_energy_of_free_electrons_eV": 4.8, "least_unscreened_plasma_energy_over_polarisations_eV": 4.69, "polarisation_of_plasmon_and_onset": "none, as they are those of the mean ε", "lowest_plasmon_eV": 1.94, "interband_onset_eV": null, "width_of_clear_window_above_plasmon_eV": 0.51, "reflectance_percent": {"450 nm": 17, "550 nm": 7, "633 nm": 14, "650 nm": 30}, "permittivity_at_633_nm": {"ε1": 0.13, "ε2": 0.78}, "dip_in_reflectance": {"wavelength_nm": 600, "reflectance_percent": 2}, "interband_ε2": {"0.5 eV": 5.8, "0.75 eV": 6.7, "1 eV": 4.7, "1.25 eV": 2.4, "1.5 eV": 1.3, "2 eV": 0.45, "3 eV": 2.5, "5 eV": 5.4}, "colour_CIELAB": {"L*": 34, "a*": 13, "b*": -24, "C*": 27}, "sunlight_absorbed_by_an_opaque_piece_percent": 49, "daylight_through_a_10_nm_film_percent": 90, "width_of_hyperbolic_range_eV": 0.0, "absorption_of_a_small_sphere_in_water_um2_per_um3": {"400 to 700 nm": 9.7, "700 to 1350 nm": 34}, "mean_interband_ε2_from_800_to_2500_nm": 4.0}, "structure": {"cell": {"a": 3.696, "c": 18.175}, "sites": [["La", "3a", 0, 0, 0], ["Th", "3b", 0, 0, 0.5], ["N", "6c", 0, 0, 0.2417]], "relaxed_in": "r²SCAN", "starting_structure": "a calculated one from the Materials Project"}, "ground_state": {"method": "r²SCAN", "program": "dft", "energy_above_hull_meV_per_atom": 0, "magnetic_order": "none"}, "notes_on_the_results": {"notes": ["The free electrons' plasma energy is 4.80 eV (4.9 across c and 4.7 along c). With the transitions between bands, the lowest plasmon lies at 1.94 eV, where the mean ε₁ rises through zero and ε₂, with the free electrons' part, is 0.80. By axis, the lowest plasmons are: 1.94 eV across c and 1.95 eV along c.", "Up to 8 eV, the mean ε₂ of the transitions between bands has local peaks of 7.6 at 0.8 eV and 8.6 at 5.7 eV. It is already over 1 at 0.3 eV, the lowest energy that is looked at, so no onset is given. But it falls under 1 higher up. Counting only energies below 5 eV, it stays there longest from 1.61 eV, and that stretch ends at 2.45 eV. It stays under 1 from the plasmon up to 2.45 eV, which is a clear window of 0.51 eV.", "At 633 nm, depending on the polarisation, it reflects 13% across c and 16% along c, a contrast of 3 points.", "Between 0.5 and 5 eV, a small sphere of it in water absorbs with its most prominent peak at 1.64 eV, where its cross-section for each volume is 133 μm² per μm³ and ε is −3.4 + 1.1i. The sphere's plasmon needs ε₁ near −3.5 and a small ε₂.", "The remaining notes are on the crystal's structure and ground state.", "Learned potentials relaxed some other structures of this formula and put them higher, and DFT didn't calculate them, so one may still be lower."]}, "run_times": {"this_property": ["r²SCAN single point with independent-particle optics (4 atoms, 864 k-points, 63 bands, k·p interpolation between the k-points): 35 s on 4 vCPUs (Intel Xeon)."]}}